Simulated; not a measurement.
{"formula": "Ca3Al2N4", "space_group": "C2/c", "property": "Seebeck coefficient against doping and temperature", "of": {"carriers": "holes"}, "method": {"name": "Boltzmann equation at a constant relaxation time, on HSE06's bands with spin–orbit coupling, as our own script fitted them to its levels and r²SCAN's", "program": "The DFT code and BoltzTraP2 26.3.1"}, "notes": ["BoltzTraP2 interpolated the bands from 268 k-points that symmetry leaves distinct, and misses further points near the edges by about 1 meV.", "Each mass is that of one parabolic band with as many holes and the same conductivity or Seebeck coefficient.", "The values without an axis are for grains of all orientations side by side. In so low a symmetry the axes are the conductivity's principal ones, which are found anew at each doping and temperature.", "While one sign of carrier conducts, the coefficient depends on how the relaxation time changes with energy, and not on its length. The second set of values has scattering in proportion to the density of states, which in doped crystals missed measurements by more, nearly always falling short, and sometimes had the wrong sign.", "Doping only moves the Fermi level in the static crystal's bands, which is crude at 10²¹ per cm³. Phonon drag and polarons are left out, and whether the crystal can be so doped or so heated isn't calculated.", "The remaining notes are on the crystal's structure and ground state.", "The gap in r²SCAN is typically 20 to 30% too narrow, by our tests."], "caution": "Some of these results are doubtful; see the notes after them.", "structure": {"cell": {"a": 10.553, "b": 8.23, "c": 5.495, "beta": 92.14}, "sites": [["Ca", "4e", 0, 0.1014, 0.25], ["Ca", "8f", 0.1157, 0.362, 0.546], ["Al", "8f", 0.2047, 0.1187, 0.912], ["N", "8f", 0.1221, 0.319, 0.0194], ["N", "8f", 0.1632, 0.0734, 0.5817]], "relaxed_in": "r²SCAN", "starting_structure": "a measured one from the Crystallography Open Database"}, "values": {"net_doping_per_cm3": [1e+18, 1e+19, 1e+20, 1e+21], "seebeck_coefficient_microvolt_per_K": {"300 K": [558, 362, 180, 56], "600 K": [665, 467, 274, 112], "900 K": [734, 536, 341, 164]}, "seebeck_coefficient_with_scattering_by_density_of_states_microvolt_per_K": {"300 K": [488, 293, 114, 17], "600 K": [588, 390, 198, 42], "900 K": [653, 455, 259, 82]}, "seebeck_coefficient_by_axis_microvolt_per_K": {"best conducting": {"300 K": [560, 363, 182, 57], "600 K": [662, 464, 270, 99], "900 K": [719, 521, 324, 140]}, "second": {"300 K": [543, 346, 159, 29], "600 K": [651, 453, 262, 139], "900 K": [762, 564, 371, 246]}, "third": {"300 K": [576, 380, 202, 71], "600 K": [727, 529, 338, 191], "900 K": [818, 620, 425, 221]}}, "conductivity_over_relaxation_time_1e18_per_ohm_m_s": {"300 K": [0.028, 0.28, 2.6, 18], "600 K": [0.02, 0.2, 2.0, 14], "900 K": [0.014, 0.14, 1.4, 11]}, "conductivity_over_relaxation_time_by_axis_1e18_per_ohm_m_s": {"best conducting": {"300 K": [0.067, 0.67, 6.3, 44], "600 K": [0.049, 0.49, 4.7, 34], "900 K": [0.033, 0.33, 3.2, 25]}, "second": {"300 K": [0.012, 0.12, 1.1, 4.5], "600 K": [0.0075, 0.074, 0.7, 4.4], "900 K": [0.0054, 0.054, 0.52, 4.4]}, "third": {"300 K": [0.0046, 0.046, 0.45, 4.0], "600 K": [0.0045, 0.045, 0.44, 4.3], "900 K": [0.0045, 0.045, 0.45, 4.3]}}, "fermi_level_below_the_valence_band_top_eV": {"300 K": [-0.1, -0.04, 0.03, 0.16], "600 K": [-0.27, -0.15, -0.03, 0.13], "900 K": [-0.48, -0.3, -0.12, 0.08]}, "conductivity_mass_in_electron_masses": {"300 K": [1.0, 1.0, 1.1, 1.6], "600 K": [1.4, 1.4, 1.4, 2.0], "900 K": [2.0, 2.0, 2.0, 2.5]}, "seebeck_mass_in_electron_masses": {"300 K": [1.6, 1.7, 1.7, 1.9], "600 K": [1.9, 1.9, 1.9, 2.1], "900 K": [2.2, 2.2, 2.2, 2.3]}, "highest_power_factor_over_relaxation_time_1e10_W_per_m_K2_s": {"300 K": 9.0, "600 K": 20, "900 K": 30}, "doping_at_that_power_factor_per_cm3": {"300 K": 2e+20, "600 K": 4e+20, "900 K": 1e+21}, "seebeck_coefficient_at_that_power_factor_microvolt_per_K": {"300 K": 129, "600 K": 162, "900 K": 164}, "gap_of_these_bands_eV": 3.75}, "ground_state": {"method": "r²SCAN", "program": "dft", "energy_above_hull_meV_per_atom": 0, "magnetic_order": "none"}, "notes_on_the_results": {"notes": ["The bands are r²SCAN's, corrected by a fit to HSE06's own levels at 41 k-points. Near the edges the fit misses a point that is left out of it by about 5 meV, on average.", "The bands have a gap of 3.75 eV, against a gap of 2.95 eV in r²SCAN with spin–orbit coupling.", "Within 0.3 eV of their top, the valence bands have maxima at Γ (one valley), at the zone-boundary point k = (0.5, 0.5, −0.5) (2 valleys, 0.25 eV lower), at the zone-boundary point k = (1, 0, 0) (one valley, 0.25 eV lower), at a point near k = (0.17, 0, −0.11) (2 valleys, 0.26 eV lower) and further off at other points. Here k is in the reciprocal axes of the conventional cell. Valleys with a barrier of under 15 meV between them count as one.", "The highest power factor is sought among the dopings of 10¹⁷ to 10²¹ per cm³ that give the coefficient the carriers' own sign, and leave the Fermi level within 0.5 eV of the gap. At 900 K it is still rising at one of those limits."], "on_the_method": {"known_error": "In our only tests with gaps over 1 eV in r²SCAN, on three oxides and TiCoSb, whose gaps reach 2.2 eV, it fell short of all 14 measured coefficients, typically by a third."}}, "run_times": {"this_property": ["r²SCAN+SOC single point with band energies, 6 runs (18 atoms, 48 k-points): from 13 s (bands at 9 k-points) to 46 s (bands at 87 k-points) on 16 vCPUs (AMD EPYC), summing to 2.6 min.", "Gaussian-process model of a hybrid's correction to the bands, 3 runs: 2 s each on 4 vCPUs (Intel Xeon), summing to 6 s.", "HSE06+SOC single point with band energies, 2 runs (18 atoms, 16 k-points, light settings): 2.4 min (bands at 14 k-points) and 2.9 min (bands at 18 k-points) on 16 vCPUs (AMD EPYC).", "BoltzTraP2, band interpolation and Boltzmann transport (18 atoms, 15 bands, 268 irreducible k-points): 6 s on 4 vCPUs (Intel Xeon).", "BoltzTraP2, band interpolation and search for valleys (18 atoms, 15 bands, 268 irreducible k-points): 3 s on 4 vCPUs (Intel Xeon).", "Together these used 2.1 vCPU-hours."]}}